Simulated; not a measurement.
{"film": "amorphous In–Ga oxide (In:Ga = 2:1)", "defect": "a doubly ionised oxygen vacancy", "series": "Oxygen vacancies in whole cells of amorphous In–Ga–Zn oxides, from film to film", "method": "Plane-wave PAW DFT in our DFT code, at the one k-point (¼, ¼, ¼) and at the film's own fixed lattice. r²SCAN found the structures, with the middle of a smooth cutoff at 330 eV in the searches and then at 540 eV. HSE06, DD-PBE0 and HISS are single points at those structures, at 510 eV. DD-PBE0 has 1/ε∞ = 0.259 of exact exchange, by the film's calculated ε∞, and HISS is a double range-separated hybrid. An even number of electrons was relaxed without spin, and then tested for a lower magnetic state in r²SCAN, but not in the hybrids. \"HSE06, relaxed\" has each structure converged again in HSE06. The search alone was at the k-point (½, ½, ½). A site is named by the metals about its O in the perfect film. A vacancy's site is the O's place that is left over when all O are matched to those by the least movement. The vacancy was relaxed at every O, and again with each near O halfway into it. Further starts came from a learned potential, which relaxed nine hard shakes at every O, and annealed the 16 lowest sites for 16 ps at up to 900 K. The neutral vacancy was relaxed at every O and about the lowest ionised forms, with metals drawn together, but had no anneal of its own, which may raise the level. A neutral form counts only if it keeps its electrons, though one that gives them to the conduction band may lie lower. A minimum or a hop wasn't kept if its atoms that move over 0.5 Å (16 or more, for a neutral form) form a chain across the cell, and so join their own images. A glass can relax for good when it's disturbed. So at low or limiting minima the defect was undone and the film relaxed, and any gain of over 0.05 eV was added back there, and at each minimum that is nearer to that film than to the first. That test can miss a gain, so a low site may still owe some of its depth to one. It can also find a gain that a form hadn't taken, which puts that form too high. A vacancy's O was put back in its own place and in other holes, 24 of them for the lowest sites. A minimum's chain across the cell was counted from the first film. But once the search had ended, up to two refused minima of charge +2 were tested further, if they lay over 0.05 eV under the lowest and had no chain as counted from a film that had relaxed for good. Each was kept if it stayed that low after more tests for a gain, and also after allowing for its change against plain vacancies in a cell four times as large. A gain that those tests found was also added back at any kept minimum that is nearer to its film than to every earlier one. The table's energies are r²SCAN single points at 540 eV on the search's structures. An O's lowest minimum may also be one that the search for hops came upon, and the low sites were searched hardest. The cell's lowest were relaxed again at 540 eV. A linear fit of ours, of the hybrids' energies to interatomic distances, then picked any further minima of charge +2 that a hybrid might put under the lowest, and up to three of those were converged too. One was passed over if it lay in another relaxed film, or if its own or a neighbour's undoing showed a gain in r²SCAN, or by that fit one of over half its depth in a hybrid. No value is the fit's. A formation energy has the Fermi level at the same method's conduction edge, with the atoms at rest, counts O from ½O₂ and H from ½H₂, and has Kumagai and Oba's correction for a charge's images, as the mean over the cell's converged structures at that charge. The level is the Fermi level at which the lowest forms that were found at the two charges tie, wherever they lie in the cell. It's counted from that edge, so one in the gap is negative. Lengths, charges and harmonic wavenumbers are r²SCAN's. In, Ga and Zn count as bonded to O within 2.65, 2.35 and 2.5 Å, and to H within 2.45, 2.2 and 2.25. A bond to O is broken or made if it passes that by 0.15 Å on both sides.", "film's_making": "The film is modelled by 8 cubic, periodic and stoichiometric cells of 180 atoms, with no surface and no hydrogen of their own. A learned potential cooled each from a melt, at 10 K/ps from 1,900 to 700 K, at no pressure. r²SCAN relaxed the cells to zero pressure, though a cube keeps a shear stress of about 1 GPa, and aged them: it put a vacancy (neutral, and +2) or a proton at each O, or a hydride beside each metal atom, relaxed, undid that and relaxed again, and kept any form that was over 0.04 eV lower with no O–O or metal–metal bond. A wider search can still find lower ones. A sputtered or ALD film isn't made so, and its structure may differ.", "known_errors": "In six cells of different compositions, r²SCAN's search for the ionised vacancy went on with more starts at every O, about 65% more hops and a longer anneal at 1,000 K, which lowered the lowest site in two, by 0.05 and 0.15 eV (2 and 10% of the long-range barrier). None of those cells was of lowered density. A minimum that is nearer to several relaxed films than to the first takes the greatest of their gains, which may be too much. At the search's own sites every method takes r²SCAN's gain, which the lowest has in about a third of the cells. Some of a site's depth in a hybrid may be a gain of the film's that r²SCAN lacks. The remaining tests were of defects at single sites in such films. Forms in five compositions were relaxed again in cells eight times as large, in r²SCAN at the lower cutoff and with no new search. Some bare vacancies then gave their electrons to the band, and fell by 0.4 to 1.5 eV (30% of r²SCAN's gap or more), so the small cell can hold forms that a film wouldn't. They were all three neutral ones whose filled level lay within 0.3 eV of the conduction edge, three of 13 from there to 0.7, and seven of nine at +1 within 0.6, but none of 13 deeper forms. With electrons kept at the defect, 39 levels moved by 0.05 eV (root mean square; 4% of that gap), and 81 formation energies by 0.06, but 20 others, in which more than five atoms move over 0.5 Å, by 0.18 (15%). At the same structures, 16 r²SCAN levels differed in VASP by 0.04 eV, and 40 formation energies by 0.07 (root mean squares; 3 and 5% of the gap). From each method's conduction edge, 29 levels lay on average 0.57 eV higher in r²SCAN than in the RPA with G₀W₀'s edge, and 0.40 higher in HSE06 (19 and 14% of G₀W₀'s gap). DD-PBE0's and HISS's differed from the RPA's by 2 and 5% of it (root mean squares), though their gaps are 17% wider.", "lab_check": "We found no measured thermodynamic level or formation energy of this defect in an amorphous film, so those and their trends with composition are unchecked. In crystalline ZnO, each method makes the vacancy deep, with no stable +1 charge, as is observed. Its filled level's depth there was 32% (1.0 eV) less than its absorption peak's energy in HSE06, which misses our bar of 0.8 eV, and 9 to 11% less in DD-PBE0 and HISS. With no bar set, 53 neutral vacancies' filled levels in amorphous InGaZnO₄ were compared with the mean optical depths of states in two sorts of transistor, which were put down to vacancies only by comparison with DFT. On average HSE06's were 17 and 31% too shallow, DD-PBE0's 36 and 13% too deep, and HISS's within 15%. HSE06's gap of amorphous InGaZnO₄ is 21% under measured ones, and DD-PBE0's and HISS's are 8 to 9% over.", "cell": {"name": "cell 8", "atoms": "In48 Ga24 O108", "side_Å": 13.11, "film's_density_g/cm³": 6.44, "defects_per_cm³": "4e+20"}, "table_in_r²SCAN": {"columns": "the O that was taken out and its metals; after a plain relaxation, the O whose place is vacant, the furthest move of an atom in Å and the energy; and the energy of the lowest minimum that was found with the first O's place vacant. Energies are in eV, over the table's lowest.", "rows": ["72 In4 72 1.5 1.11 1.11", "73 In4 73 1.3 2.07 2.07", "74 In4 74 0.8 1.91 1.90", "75 In2Ga2 163 2.6 1.30 none", "76 In2Ga 76 0.9 1.70 1.70", "77 In2Ga 107 1.7 0.18 0.71", "78 In2Ga2 91 2.7 0.71 none", "79 In2Ga 79 0.9 0.70 0.41", "81 In2Ga 81 0.9 2.11 1.77", "82 In3Ga 82 0.8 2.23 2.23", "83 In3Ga 83 1.7 2.31 2.31", "84 In3 84 0.4 1.91 1.90", "85 In3Ga 126 1.8 1.20 1.15", "86 In3Ga 86 0.7 1.54 1.45", "87 In2Ga 87 1.4 0.69 0.69", "88 In3Ga 88 1.2 0.69 0.69", "89 In3Ga 132 1.8 0.41 1.45", "90 In3 90 0.5 2.05 2.02", "91 In2Ga2 91 0.8 1.06 0.63", "92 InGa2 92 0.7 1.65 1.65", "93 In4 108 1.9 0.75 2.06", "94 InGa2 94 1.3 2.35 2.01", "95 In3 95 0.7 1.39 1.39", "96 InGa2 96 0.9 1.98 1.98", "97 In4 97 1.0 1.19 0.96", "98 In4 98 0.6 2.20 2.20", "99 In2Ga2 94 1.7 2.22 1.74", "100 In3Ga 100 0.9 2.62 2.50", "101 In2Ga 101 1.4 1.82 1.82", "102 In3 102 0.6 1.85 1.44", "103 In2Ga2 103 1.2 1.19 0.83", "104 In3Ga 104 1.4 0.87 0.81", "105 In3Ga 86 2.4 1.55 1.94", "106 In4 106 1.1 2.34 2.34", "107 In3Ga 107 1.0 0.18 0.15", "108 In3 108 0.6 0.83 0.59", "109 In4 109 0.7 1.93 1.84", "110 In4 110 0.4 1.86 1.86", "111 In2Ga 111 1.4 0.06 0.00", "112 In3Ga 112 0.5 2.74 2.74", "113 In3Ga 113 0.7 1.06 0.86", "114 In2Ga2 114 0.9 2.19 2.19", "115 In2Ga 115 1.0 2.03 1.70", "116 In3 107 2.9 0.17 1.38", "117 InGa2 117 0.4 2.85 2.85", "118 In3Ga 72 1.5 1.11 none", "119 InGa2 119 0.6 1.44 1.40", "120 In3Ga 120 1.1 2.37 2.23", "121 In2Ga2 121 0.6 2.56 2.55", "122 In2Ga2 88 2.5 0.69 none", "123 In3 77 1.6 0.92 0.69", "124 In2Ga2 104 1.9 0.87 1.73", "125 InGa2 125 1.0 3.00 3.00", "126 In3Ga 126 1.1 1.20 1.20", "127 In3Ga 127 1.4 1.49 1.36", "128 In2Ga 128 1.1 1.76 1.76", "129 In2Ga 129 1.2 1.37 1.28", "130 In3Ga 113 2.2 0.86 2.06", "131 In4Ga 152 1.6 0.85 0.45", "132 InGa2 132 1.0 0.47 0.33", "133 InGa3 133 0.4 1.67 1.67", "134 In2Ga 134 0.7 1.74 1.64", "135 In3Ga 135 0.9 1.44 1.34", "136 In2Ga 136 0.7 2.04 2.04", "137 In4 137 0.9 1.66 1.66", "138 In2Ga2 132 1.8 0.65 2.17", "139 In3Ga 107 2.2 0.18 0.49", "140 In2Ga 140 0.6 2.65 2.65", "141 In2Ga 141 0.8 2.46 1.90", "142 In2Ga 142 0.8 1.13 1.13", "143 In4 167 2.3 0.72 none", "144 In3 72 2.5 1.11 none", "145 In3Ga 145 0.6 1.98 1.70", "146 In4 146 1.3 0.30 0.30", "147 In3Ga 147 1.1 2.75 2.75", "148 In3Ga 148 0.7 2.62 2.18", "149 In3Ga 149 1.1 1.25 1.15", "150 In2Ga2 163 2.4 1.30 3.18", "151 In3Ga 151 0.4 1.74 1.72", "152 In4 152 1.5 0.85 0.65", "153 In3 104 1.4 0.87 0.79", "154 In2Ga 79 1.7 2.14 2.22", "155 In2Ga 155 1.4 1.71 1.71", "156 In2Ga 95 2.1 1.39 none", "157 Ga3 157 0.9 2.34 2.34", "158 In3Ga 158 1.5 2.89 2.89", "159 In4 146 2.4 1.16 1.96", "160 In4 160 0.6 1.63 1.43", "161 In3Ga 104 2.0 0.81 none", "162 In2Ga2 162 1.3 2.34 2.34", "163 InGa2 163 0.6 1.30 1.27", "164 In3Ga 164 0.8 2.16 2.15", "165 InGa2 88 1.8 0.69 none", "166 In2Ga2 166 1.0 2.49 2.01", "167 In2Ga 167 1.1 0.72 0.72", "168 In4 168 1.2 2.06 2.06", "169 In2Ga2 79 2.3 0.41 0.65", "170 In3Ga 170 0.7 1.16 1.16", "171 In3Ga 171 0.9 1.72 1.72", "172 In3Ga 172 0.7 1.17 1.17", "173 In4 173 0.8 1.07 1.07", "174 In2Ga 174 0.7 1.92 1.65", "175 In2Ga2 151 2.6 1.74 none", "176 In2Ga 176 1.4 1.39 1.39", "177 InGa2 177 1.3 1.98 1.98", "178 In2Ga 178 0.5 2.33 2.03", "179 InGa2 179 0.6 1.36 0.83"], "after_a_plain_relaxation": {"mean_eV": 1.51, "standard_deviation_eV": 0.71, "mean_by_metals_eV": {"In3": "1.23 at 9 sites", "In2Ga2": "1.45 at 15 sites", "In4": "1.46 at 17 sites", "In3Ga": "1.54 at 30 sites", "In2Ga": "1.55 at 22 sites", "InGa2": "1.73 at 11 sites"}}}, "O_whose_plain_relaxation_failed_or_spanned_the_cell": {"In3Ga": 1}, "cell's_gap_eV": {"r²SCAN": 1.36, "HSE06": 2.33, "DD-PBE0": 3.1, "HISS": 3.3, "HSE06, relaxed": 2.37}, "lowest_at_charge_+2": [{"site": "O 111 (In2Ga)", "its_metals_in_the_perfect_film_(and_how_many_O_each_has)": "Ga at 1.86 Å (4 O), In at 2.03 Å (6 O), In at 2.11 Å (6 O)", "film's_change": {"furthest_move": "O by 1.36 Å", "move_over_0.5_Å": "9 O, 2 In and 1 Ga", "bonds_broken": "6 In–O and 3 Ga–O", "bonds_made": "3 In–O and 1 Ga–O"}, "atoms_within_3.5_Å_xyz": "O 0.66 1.51 0.52; O -1.91 0.31 0.41; In -1.07 1.22 -1.27; In -0.38 0.38 2.01; O 0.96 -1.25 1.49; Ga 0.21 -2.39 0.25; O -1.51 -2.31 -0.42; O 0.37 0.69 -2.77; In 2.66 0.80 0.75; O 1.46 -2.44 -1.07; O 2.85 0.69 -1.31; O -1.53 2.84 0.13; O -1.73 -1.24 2.68; Ga 0.13 3.35 0.88", "formation_energy_eV": {"r²SCAN": 1.19, "HSE06": 1.0, "DD-PBE0": 1.67, "HISS": 1.68, "HSE06, relaxed": 1.03}}, {"site": "O 111 (In2Ga)", "its_metals_in_the_perfect_film_(and_how_many_O_each_has)": "Ga at 1.86 Å (4 O), In at 2.03 Å (6 O), In at 2.11 Å (6 O)", "film's_change": {"furthest_move": "O by 1.44 Å", "move_over_0.5_Å": "5 O, 1 In and 2 Ga", "bonds_broken": "6 In–O and 2 Ga–O", "bonds_made": "5 In–O and 1 Ga–O"}, "atoms_within_3.5_Å_xyz": "O 0.68 1.32 0.50; In -0.94 1.26 -1.24; In -0.51 0.33 2.00; O -2.09 0.46 0.33; O 0.95 -1.23 1.52; Ga 0.20 -2.35 0.26; In 2.55 0.39 0.92; O -1.53 -2.25 -0.42; O 0.51 0.65 -2.72; O 1.41 -2.38 -1.09; O -1.28 2.92 0.18; O 3.02 0.60 -1.06; Ga 0.39 3.15 0.89; O -1.79 -1.29 2.57; O -2.21 0.10 -2.62; In 2.39 -0.98 -2.28", "formation_energy_eV": {"r²SCAN": 1.25, "HSE06": 1.17, "DD-PBE0": 1.85, "HISS": 1.95, "HSE06, relaxed": 1.2}}, {"site": "O 107 (In3Ga)", "its_metals_in_the_perfect_film_(and_how_many_O_each_has)": "Ga at 1.98 Å (6 O), In at 2.14 Å (6 O), In at 2.15 Å (6 O), In at 2.32 Å (7 O)", "film's_change": {"furthest_move": "O by 0.99 Å", "move_over_0.5_Å": "4 O and 1 In", "bonds_broken": "5 In–O", "bonds_made": "5 In–O and 1 Ga–O"}, "atoms_within_3.5_Å_xyz": "O -1.17 0.23 1.13; In 0.13 -1.25 1.80; Ga -2.08 0.62 -0.45; O 1.26 -0.65 -1.93; In 0.15 -2.19 -1.16; O -1.74 -1.11 -1.48; O -1.24 1.73 -1.66; O 1.93 -1.90 0.53; In 1.19 2.30 -1.38; O 1.19 2.71 0.59; O -0.57 -2.95 0.66; O 1.65 0.40 2.61; In 3.11 -0.96 -1.01; O 3.10 1.26 -0.70; In 2.77 1.61 1.35", "formation_energy_eV": {"r²SCAN": 1.34, "HSE06": 1.44, "DD-PBE0": 2.14, "HISS": 2.52, "HSE06, relaxed": 1.52}}], "lowest_at_charge_0,_from_235_starts": [{"site": "O 123 (In3)", "trapped_electrons": {"of_the_highest_filled_level": "In with 5 O has 20% (and gains 0.60 e), In with 5 O has 17% (and gains 0.45 e)", "closest_of_those_metals": "In–In at 2.86 Å, against 3.49 in the perfect film"}, "film's_change": {"furthest_move": "O by 1.20 Å", "move_over_0.5_Å": "1 O", "bonds_broken": "1 Ga–O", "bonds_made": "2 In–O"}, "atoms_within_3.5_Å_xyz": "In -1.16 0.68 0.89; O -0.18 1.61 -0.81; In 0.99 -1.22 0.99; In 1.53 0.92 -1.80; O 2.58 -0.25 -0.30; O 0.18 -2.93 -0.59; O 0.75 -0.92 -2.81; O 2.22 0.02 2.37; O -3.22 0.51 0.19; In -0.97 -2.26 -2.19; O -2.08 -0.57 -2.52; O -0.66 1.68 2.82; Ga 3.09 1.21 0.74; O -0.20 -2.66 2.21", "formation_energy_eV": {"r²SCAN": 2.42, "HSE06": 2.21, "DD-PBE0": 2.24, "HISS": 2.61, "HSE06, relaxed": 2.2}, "notes": ["Here, in r²SCAN, the highest filled level lies over the conduction edge or within 0.3 eV of it, so in a larger cell the band may take its electrons."]}, {"site": "O 123 (In3)", "trapped_electrons": {"of_the_highest_filled_level": "In with 4 O has 23% (and gains 0.67 e), In with 5 O has 17% (and gains 0.47 e)", "closest_of_those_metals": "In–In at 2.87 Å, against 3.49 in the perfect film"}, "film's_change": {"furthest_move": "In by 0.43 Å", "bonds_made": "1 In–O"}, "atoms_within_3.5_Å_xyz": "In -1.25 0.65 0.92; In 0.92 -1.23 0.90; O -0.40 1.79 -1.67; O 2.49 -0.28 -0.36; In 1.52 0.88 -1.90; O 0.13 -2.90 -0.59; O 2.12 0.00 2.30; O 0.72 -0.96 -2.89; Ga 2.98 1.19 0.70; O -3.30 0.51 0.18; O 1.79 2.48 1.36; In -0.99 -2.31 -2.25; O -0.71 1.60 2.89; O -2.15 -0.67 -2.54; O -0.24 -2.61 2.17; O -1.75 2.81 0.98", "formation_energy_eV": {"r²SCAN": 2.7, "HSE06": 2.45, "DD-PBE0": 2.48, "HISS": 2.83, "HSE06, relaxed": 2.45}}, {"site": "O 144 (In3)", "trapped_electrons": {"of_the_highest_filled_level": "In with 4 O has 15% (and gains 0.57 e), In with 5 O has 13% (and gains 0.46 e)", "closest_of_those_metals": "In–In at 2.80 Å, against 3.32 in the perfect film"}, "film's_change": {"furthest_move": "In by 0.34 Å"}, "atoms_within_3.5_Å_xyz": "In -0.19 0.62 -1.53; In -1.50 0.10 0.89; In 1.12 -1.55 0.37; O -0.21 -1.49 2.21; O 2.79 -0.28 -0.25; O 1.42 2.48 0.63; O -0.44 -1.04 -2.80; O -0.43 -3.04 -0.15; O -2.55 1.83 0.17; O -2.92 -1.00 -0.74; O -1.17 1.27 2.69; O -0.40 2.82 -1.51; O 1.55 1.37 -2.47; O 2.23 0.74 2.56", "formation_energy_eV": {"r²SCAN": 2.81, "HSE06": 2.64, "DD-PBE0": 2.67, "HISS": 3.13, "HSE06, relaxed": 2.63}}], "level_(+2/0)_from_the_conduction_edge_eV": {"r²SCAN": 0.62, "HSE06": 0.6, "DD-PBE0": 0.28, "HISS": 0.47, "HSE06, relaxed": 0.58}, "methods_agree_on_its_sign": true, "notes": ["The defect was undone at 65 minima of charge +2, and gains of up to 0.24 eV were added back at 100 of all 468."], "run_times": ["rough r²SCAN relaxations of a search, in our DFT code, 133 runs (179 atoms): 93 to 3,075 s each on 4 vCPUs (AMD EPYC, Intel Xeon).", "relaxations with a learned potential, and not DFT, 2 runs (179 atoms): 125 to 137 s each on one shared H100.", "anneals by molecular dynamics, and relaxations with a learned potential, and not DFT, 2 runs (179 atoms): 376 to 386 s each on one shared H100.", "r²SCAN single points at the search's sites, with the search for lower states, in our DFT code, 7 runs (179 atoms): 28 to 114 s each on one H100.", "r²SCAN relaxation and single point, in our DFT code, 12 runs (179 to 180 atoms): 176 to 1,236 s each on 8 vCPUs (AMD EPYC, Intel Xeon).", "single points in HSE06, DD-PBE0, HISS, with the search for lower states, in our DFT code, 29 runs (179 atoms): 39 to 73 s each on one H100.", "HSE06 relaxation and single point, in our DFT code, 11 runs (179 atoms): 23 to 47 s each on one H100.", "single points in HSE06, DD-PBE0, HISS, with the search for lower states, in our DFT code (180 atoms): 38 s on one H200.", "HSE06 relaxation and single point, in our DFT code (180 atoms): 20 s on one H200.", "rough r²SCAN relaxations of a search, in our DFT code (180 atoms): 48 s on 8 vCPUs (AMD EPYC).", "single points in r²SCAN, HSE06, DD-PBE0, HISS, with the search for lower states, in our DFT code (180 atoms): 149 s on one H200.", "single points in HSE06, with the search for lower states, in our DFT code (180 atoms): 36 s on one H200.", "the whole cell's rough r²SCAN force constants, by finite differences, in our DFT code, 25 runs (179 atoms): 132 to 215 s each on one H100.", "r²SCAN saddle search and single point, in our DFT code, 18 runs (179 atoms): 190 to 545 s each on 8 vCPUs (AMD EPYC, AMD EPYC 9755, Intel Xeon).", "HSE06 saddle search and single point, in our DFT code, 17 runs (179 atoms): 31 to 83 s each on one H100.", "the molecule O₂ in each method, in our DFT code (2 atoms): 82 s on one H200."]}